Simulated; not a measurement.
{"formula": "Ba2SrYS4", "space_group": "P2/m", "property": "electric field gradients and quadrupole couplings", "method": {"name": "r²SCAN+rVV10", "program": "dft", "known_error": "In our tests on 74 crystals, 83 quadrupole couplings of various elements lay typically 10% from the measured ones, and within 25% four times in five, though small ones can be far off."}, "notes": ["The gradients are for atoms at rest. Vzz is the tensor's principal value of largest size. A coupling is the size of eQVzz/h, for the isotope's tabulated quadrupole moment Q (Stone, IAEA, INDC(NDS)-0833, 2021). A site's number counts its element's sites in the structure's order."], "caution": "Some of these results are doubtful; see the notes after them.", "structure": {"cell": {"a": 7.348, "b": 4.215, "c": 7.504, "beta": 108.81}, "sites": [["Ba", "1a", 0, 0, 0], ["Ba", "1e", 0.5, 0.5, 0], ["Sr", "1f", 0, 0.5, 0.5], ["Y", "1g", 0.5, 0, 0.5], ["S", "2m", 0.256, 0, 0.7224], ["S", "2n", 0.2736, 0.5, 0.2837]], "relaxed_in": "r²SCAN+rVV10", "starting_structure": "a calculated one from the Alexandria database"}, "values": {"sites": {"Ba1": {"Vzz_1e21_V_per_m2": -5.1, "asymmetry": 0.38, "isotope": "137Ba", "quadrupole_coupling_size_MHz": 29.1, "highest_NQR_line_MHz": 14.9}, "Ba2": {"Vzz_1e21_V_per_m2": -7.73, "asymmetry": 0.41, "isotope": "137Ba", "quadrupole_coupling_size_MHz": 44.1, "highest_NQR_line_MHz": 22.7}, "Sr": {"Vzz_1e21_V_per_m2": 2.51, "asymmetry": 0.52, "isotope": "87Sr", "quadrupole_coupling_size_MHz": 18.5, "highest_NQR_line_MHz": 3.02}, "Y": {"Vzz_1e21_V_per_m2": 1.86, "asymmetry": 0.64}, "S1": {"Vzz_1e21_V_per_m2": 2.21, "asymmetry": 0.21, "Vzz_axis": "towards a neighbouring Y", "isotope": "33S", "quadrupole_coupling_size_MHz": 3.72, "highest_NQR_line_MHz": 1.87}, "S2": {"Vzz_1e21_V_per_m2": -2.26, "asymmetry": 0.41, "Vzz_axis": "along its bonds to Ba and Sr", "isotope": "33S", "quadrupole_coupling_size_MHz": 3.8, "highest_NQR_line_MHz": 1.95}}}, "ground_state": {"method": "r²SCAN+rVV10", "program": "dft", "energy_above_hull_meV_per_atom": 29, "magnetic_order": "none"}, "notes_on_the_results": {"notes": ["By Löwdin's projections, S1's p orbital along the axis of Vzz holds 1.58 electrons, and the two across it 1.61 each on average; S2's p orbital along the axis of Vzz holds 1.62 electrons, and the two across it 1.59 each on average. These counts move charge from anions to cations, so they compare only between sites with like neighbours, and to about 0.03 electron. In our tests an imbalance of under 0.2 electron followed the gradient poorly.", "At Ba1, Ba2, Sr and Y, a coarser mesh of k-points may change the gradient by up to a quarter, or by 0.04 × 10²¹ V/m² where it is small."]}, "run_times": {"this_property": ["r²SCAN+rVV10 single point with electric field gradients, 2 runs (8 atoms): 13 s (864 k-points) and 24 s (1,760 k-points) on 16 vCPUs (AMD EPYC).", "r²SCAN+rVV10 single point (8 atoms, 384 k-points): 11 s on 16 vCPUs (AMD EPYC).", "Together these used 13 vCPU-minutes."]}}